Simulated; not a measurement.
{"formula": "CsScSn2F8", "space_group": "P-1", "property": "Mössbauer parameters", "of": {"nucleus": "119Sn"}, "method": {"name": "r²SCAN", "program": "dft", "known_error": "In our tests its isomer shifts missed 27 measured ones by 0.12 mm/s on average, and its splittings were typically a quarter off, and too large for tin(II)."}, "notes": ["The parameters are for atoms at rest. Velocities are for the γ ray of 23.87 keV. The splitting has the sign of eQVzz, for the excited level's tabulated quadrupole moment Q of −132 mb (Stone, IAEA, INDC(NDS)-0833, 2021).", "The isomer shift is against CaSnO₃ or SnO₂, from the density at the nucleus by a straight line that is fitted to the measured shifts of 27 sites. How well it ranks similar crystals hasn't been tested.", "Spin–orbit coupling is left out, which can move the gradients at and beside Sn. In our tests it moved some heavy elements' by next to nothing, and Bi's in Bi₂Se₃ by over half.", "The remaining notes are on the crystal's structure and ground state.", "The gap of a halide in r²SCAN is typically 25 to 35% too narrow, by our tests."], "caution": "The crystal's structure or ground state is in some doubt; see the notes after the results.", "values": {"sites": {"Sn": {"isomer_shift_mm_per_s": 3.3, "quadrupole_splitting_mm_per_s": 2.11, "Vzz_1e21_V_per_m2": -25.2, "asymmetry": 0.23, "Vzz_axis": "at 29° to its shortest bond (to F)"}}}, "structure": {"cell": {"a": 5.506, "b": 5.266, "c": 8.024, "alpha": 85.87, "beta": 92.4, "gamma": 84.2}, "sites": [["Cs", "1a", 0, 0, 0], ["Sc", "1b", 0, 0, 0.5], ["Sn", "2i", 0.4579, 0.4872, 0.289], ["F", "2i", 0.0946, 0.7115, 0.3565], ["F", "2i", 0.2534, 0.8592, 0.6839], ["F", "2i", 0.2568, 0.1908, 0.3835], ["F", "2i", 0.293, 0.4191, 0.0708]], "relaxed_in": "r²SCAN", "starting_structure": "a calculated one from the Alexandria database"}, "ground_state": {"method": "r²SCAN", "program": "dft", "energy_above_hull_meV_per_atom": 46, "magnetic_order": "none"}, "notes_on_the_results": {"notes": ["By Löwdin's projections, Sn's valence shell holds 1.69 s and 1.15 p electrons, of which the p orbital along the axis of Vzz holds 0.51 electrons, and the two across it 0.32 each on average. These counts move charge from anions to cations, so they compare only between sites with like neighbours, and to about 0.03 electron. In our tests an imbalance of under 0.2 electron followed the gradient poorly. In a few test crystals an s electron was worth about +3.6 mm/s of shift, and a p electron −0.4.", "The remaining notes are on the crystal's structure and ground state.", "The crystal's relaxation moved far from the starting structure."]}, "run_times": {"this_property": ["r²SCAN single point with electric field gradients (12 atoms, 168 k-points): 13 s on 16 vCPUs (Intel Xeon).", "r²SCAN single point (12 atoms, 168 k-points): 13 s on 16 vCPUs (Intel Xeon).", "Together these used 6.9 vCPU-minutes."]}}